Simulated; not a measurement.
{"formula": "CaGa2P2", "space_group": "P6_3/mmc", "property": "point defect", "of": {"defect": "S on P's site"}, "method": {"name": "r²SCAN supercell at one k-point, searched from several starting structures in PBEsol, corrected for its size, and set against HSE06's band edges", "program": "VASP 6.6.1, with our DFT code for the band edges and the permittivity, and pydefect 0.10.1 for the correction", "known_error": "Twenty donors' levels were 0.15 eV from measured ones on average, but the seven deeper than 0.1 eV were 0.4 off and the worst 1.4; formation energies were 0.5 eV off for Schottky and Frenkel pairs, nearly all in halides, and a like calculation of neutral oxygen vacancies was 0.8 eV off."}, "notes": ["Charges from +1 to −1 were calculated, in a supercell of 70 atoms whose images lie 10.2 Å apart. There, at one mean-value k-point, away from Γ, VASP relaxed eleven defect structures with PBEsol, and then, with r²SCAN, the best at each charge that the defect held. A relaxation stops, often at its first step in the second functional, once it is predicted to gain under 4 meV more in the first or 8 meV in the second, and that gain is counted. One that runs out of steps may have up to 50 meV left. The size correction (after Kumagai and Oba) uses a static permittivity of 15.1 to 18.1 by axis."], "caution": "Some of these results are doubtful; see the notes after them.", "values": {"host_band_gap_eV": 0.76, "stable_charges": [1, 0, -1], "transition_levels": [{"charges": "+1/0", "above_valence_band_eV": 0.57, "below_conduction_band_eV": 0.19}, {"charges": "0/-1", "above_valence_band_eV": 0.72, "below_conduction_band_eV": 0.04}], "formation_energy_with_fermi_level_at_valence_band_top_eV": {"+1": 1.69, "0": 2.26, "-1": 2.98}, "formation_energy_with_fermi_level_in_mid_gap_eV": 2.07, "growth_for_these_energies": {"favours_the_defect": "most", "chemical_potentials_from_elements_at_0_K_eV": {"S": -2.95, "P": -1.02}, "in_equilibrium_with": ["solid CaGa₄ from the Materials Project", "solid GaP from the Materials Project", "solid CaS from the Materials Project"]}, "unpaired_electrons": {"+1": 0, "0": 1, "-1": 0}, "capture_of_a_carrier": {"charge_before": 0, "captures": "hole", "zero_phonon_line_eV": 0.57, "relaxation_energy_eV": 0.12, "mean_phonon_energy_meV": null, "huang_rhys_factor": null, "classical_barrier_to_nonradiative_capture_eV": null, "emission_peak_if_radiative_eV": 0.46, "emission_width_at_300_K_eV": 0.18}}, "structure": {"cell": {"a": 3.84, "c": 16.398}, "sites": [["Ca", "2a", 0, 0, 0], ["Ga", "4f", "1/3", "2/3", 0.1754], ["P", "4f", "1/3", "2/3", 0.6155]], "relaxed_in": "r²SCAN", "starting_structure": "a calculated one from the Materials Project"}, "ground_state": {"method": "r²SCAN", "program": "our DFT code", "energy_above_hull_meV_per_atom": 0, "magnetic_order": "none"}, "notes_on_the_results": {"notes": ["Aligned by the mean electrostatic potential, HSE06's valence-band top lies 0.16 eV below r²SCAN's, and its conduction-band bottom 0.15 eV above r²SCAN's, whose gap is 0.45 eV with the supercell's settings. Unless it is said below, a deep level stays put while those edges move, so its depth changes by that edge's shift.", "At a charge of +1, it has 3 Ga at 2.51 to 2.55 Å and 3 Ca at 2.95 Å, where P had 3 Ga at 2.43 Å and 3 Ca at 2.92 Å. At a charge of 0, with one unpaired electron, it has 3 Ga at 2.51 to 2.56 Å and 3 Ca at 2.94 Å, where P had 3 Ga at 2.43 Å and 3 Ca at 2.92 Å. At a charge of −1, it has 2 Ga at 2.44 Å and 3 Ca at 2.78 to 2.87 Å, where P had 3 Ga at 2.43 Å and 3 Ca at 2.92 Å (of which 1 Ga is now 4.02 Å away), and one Ga atom has moved 1.4 Å away from the defect's site.", "At a charge of 0 the defect can capture a hole from the valence-band top, which frees 0.57 eV. The atoms then move, by 1.2 amu^½ Å in mass-weighted distance, and give 0.12 eV to phonons, so the emission peaks at 0.46 eV. Of that relaxation, 0.05 eV is the correction for the cell's size, mostly for the ions' polarisation beyond it. The motion and its forces are only those within the cell. They relax too little within the cell for the phonons' energy to be told from noise, but by a classical estimate the band is 0.18 eV wide at half its height at 300 K. As it came, that energy is 31 meV, for a Huang–Rhys factor of 3.7, which is only for information. The two states' parabolas cross 0.44 eV up, which is the classical barrier to capture without light. Any error in HSE06's gap passes into these energies. With so little relaxation the barrier can't be told from noise either. In our tests in GaN, this method's emission peaks were 0.15 to 0.9 eV too low.", "At a charge of −1 the extra electrons spread widely from each of the search's usual starting structures that settled in PBEsol, whose conduction band lies too low. So four distorted starting structures were relaxed again at a k-point where that band lies 0.62 eV higher. The lowest structure that kept those electrons localised was relaxed in r²SCAN at the usual k-point, and kept them there too.", "The level (0/−1) lies inside r²SCAN's own conduction band, and would leave the gap if it moved with that edge to HSE06's. The level (0/−1) lies so near the conduction-band bottom that the charge −1 may not be stable. The charge 0 is stable by only 0.07 eV, which is within this method's error, so it may not be stable at all. Only the nearest neighbours are listed, so longer bonds may be left out.", "The remaining notes are on the crystal's structure and ground state.", "In r²SCAN, a gap as narrow as this crystal's is often half the real one, or less."]}, "run_times": {"this_property": ["Our DFT code, r²SCAN single point (10 atoms, 72 k-points): 7 s on 4 vCPUs (Intel Xeon Platinum 8488C).", "Our DFT code, HSE06 single point with band energies (10 atoms, 98 k-points, bands at 1 k-point): 38 s on 16 vCPUs (Intel Xeon).", "Our DFT code, r²SCAN single point with band energies (10 atoms, 128 k-points, bands at 4 k-points): 11 s on 4 vCPUs (Intel Xeon Platinum 8259CL).", "Our DFT code, r²SCAN DFPT Γ-point phonons, permittivity and Born charges with their ground state (10 atoms, 128 k-points, 784-point k-mesh for the density and further k-points of its own for the field's response): 45 s on 16 vCPUs (AMD EPYC).", "pydefect, finite-size charge corrections, 16 runs: 2 to 4 s each on 4 vCPUs, summing to 37 s.", "Its runs, timed or not, include those on the perfect crystal, and any on an element, but not those behind its hull of competing phases."]}}